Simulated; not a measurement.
{"formula": "FePt2Ag", "space_group": "R-3m", "property": "optical response and colour of a metal", "method": {"name": "r²SCAN", "program": "dft", "known_error": "In our tests on 21 metals, its reflectance near 633 nm missed the measured one by 4 percentage points in the median, but by 19 to 28 in copper, TiN and AuAl₂, and in an earlier test by 38 in VN."}, "notes": ["The spectrum is that of independent particles, without local fields or spin–orbit coupling. The free electrons' damping isn't calculated, but taken as 0.1 eV. The transitions between bands are smeared by 0.1 eV, and their lifetimes, which would smooth peaks and dips, are left out.", "A reflectance is a flat surface's at normal incidence, and the colour is that of its mirror reflection in daylight. They and ε are means over polarisations. The film is free-standing and has that mean ε, and the sunlight is AM1.5G. The sphere is far smaller than the wavelength, and a value for a range is a mean over photon energy.", "r²SCAN puts the filled d bands of Ag too high, so any transitions from them begin too low, in a true metal by some tenths of an eV. These are the figures of the magnetic order that is given, and can change much with that order. The plasma energy and colour can be far off if the moments are false.", "The lowest plasmon is taken as the first energy at which ε₁ rises through zero with an ε₂ under 2, or under 5 if that zero is sharp. The strongest peak of energy loss can lie far higher. Over 8 eV ε₁ often grazes zero, so the plasmon can be many eV wide, and another zero could have counted. Its energy hasn't been tested against measurement.", "The remaining notes are on the crystal's structure and ground state.", "r²SCAN puts the magnetic metals Cr, Fe and Co too low in energy beside many of their compounds, so one that has been made can seem unstable, most of all where that element is among its competing phases.", "r²SCAN can give a metal moments that are too large, or that the real one lacks, and can choose the wrong order."], "caution": "The crystal's structure or ground state is in some doubt; see the notes after the results.", "structure": {"cell": {"a": 2.774, "c": 27.15}, "sites": [["Fe", "3a", 0, 0, 0], ["Pt", "6c", 0, 0, 0.2566], ["Ag", "3b", 0, 0, 0.5]], "relaxed_in": "r²SCAN", "starting_structure": "a calculated one from the Alexandria database"}, "values": {"unscreened_plasma_energy_of_free_electrons_eV": 6.95, "least_unscreened_plasma_energy_over_polarisations_eV": 5.42, "polarisation_of_plasmon_and_onset": "across c", "lowest_plasmon_eV": 23.53, "interband_onset_eV": null, "reflectance_percent": {"450 nm": 53, "550 nm": 61, "633 nm": 68, "650 nm": 68}, "permittivity_at_633_nm": {"ε1": -12, "ε2": 18}, "interband_ε2": {"0.5 eV": 58, "0.75 eV": 36, "1 eV": 29, "1.25 eV": 22, "1.5 eV": 21, "2 eV": 16, "3 eV": 12, "5 eV": 5.6}, "plasmonic_quality_−ε1/ε2_at_633_nm": 0.65, "colour_CIELAB": {"L*": 83, "a*": 3, "b*": 8, "C*": 8}, "sunlight_absorbed_by_an_opaque_piece_percent": 31, "daylight_through_a_10_nm_film_percent": 28, "width_of_hyperbolic_range_eV": 0.0, "absorption_of_a_small_sphere_in_water_um2_per_um3": {"400 to 700 nm": 18, "700 to 1350 nm": 4.1}, "mean_interband_ε2_from_800_to_2500_nm": 31}, "ground_state": {"method": "r²SCAN", "program": "dft", "energy_above_hull_meV_per_atom": 62, "magnetic_order": "ferromagnetic", "kind_of_order_is_decided_in_this_method": false}, "notes_on_the_results": {"notes": ["The free electrons' plasma energy is 6.95 eV (7.6 across c and 5.4 along c). The plasmon is given for light polarised across c, where the crystal conducts best. That polarisation's ε₁ first rises through zero at 6.20 eV, but with an ε₂ of 4.4 that is too damped to count as a plasmon. With such a loss a zero counts only if its width is under a fifth of its energy, and this one's width is 3.75 eV. The lowest zero that is sharp, or has little loss, is the plasmon at 23.53 eV.", "For light polarised across c, the ε₂ of the transitions between bands is already over 1 at 0.3 eV, the lowest energy that is looked at, so no onset is given. A clear window, in which it stays under 1 just above the plasmon, is looked for only where the plasmon lies under 5 eV.", "At 633 nm, depending on the polarisation, it reflects 70% across c and 63% along c, a contrast of 7 points.", "The absorption of a small sphere of it in water has no strong, clear peak between 0.5 and 5 eV, but rises to 90 μm² per μm³ by 5 eV. The sphere's plasmon needs ε₁ near −3.5 and a small ε₂.", "From 2.75 eV to 3.32 eV, ε₁ is negative for one polarisation and positive for another, and that is the widest of several such stretches. But to count as hyperbolic it has to be larger in size than ε₂ in both, and no such range is 0.05 eV wide. Within that stretch it comes nearest at 3.00 eV, where ε is −4.6 + 11i across c and 1.6 + 14i along c.", "The remaining notes are on the crystal's structure and ground state.", "The magnetic order is undecided, since the lowest states are too close to rank with confidence."]}, "run_times": {"this_property": ["r²SCAN single point with independent-particle optics (4 atoms, 3,456 k-points, 75 bands, k·p interpolation between the k-points, spin-polarised): 2.1 min on 4 vCPUs (AMD EPYC)."]}}